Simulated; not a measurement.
{"material": "amorphous SiO₂ on monolayer MoTe₂", "family": "amorphous insulators on monolayer channels", "design": {"channel": "MoTe2", "host": "Si", "guest": null, "share": 0.2, "nitrogen": 0}, "what": "band alignment of amorphous SiO₂ and monolayer MoTe₂, as the mean of 16 stacks", "method": "A stack is periodic, with one perfect trigonal prismatic sheet of 12 formula units between the two faces of a film of the insulator. The film was melted and quenched alone by the learned potential PET-MAD, with every mass set to 25 u, and four hydrogens on each face, which extra anions balance (two H₂O in an oxide). Restraints kept it within 21 Å, the anions apart, and each hydrogen on an anion near its face. That potential, with D3's dispersion, laid the sheet on the film and set the stack's height. Then r²SCAN+rVV10 relaxed its atoms for up to about eight steps at Γ, and r²SCAN at one other k-point lined up the sheet and the film's middle by the potentials at their atoms. The insulator's edges are medians over 6 cells of the glass alone, which PET-MAD quenched and r²SCAN relaxed. They are from PBE0 with 1/ε∞ of exact exchange, in one snapshot of PET-MAD's zero-point and 300 K vibrations. The sheet is cut from the 2H crystal, as r²SCAN+rVV10 relaxes that. Its edges are the free sheet's in HSE06, each moved as spin–orbit coupling moves r²SCAN's. The code is our DFT code, but for the crystal, the spin–orbit shifts and the glass's ε∞, which are VASP's. The optical permittivity is from r²SCAN in VASP.", "check_against_measurements": {"summary": "This method failed its check, against 20 barriers for holes by photoemission on MoS₂ and WS₂ of one or more layers. A change of insulator was 1.31 eV off (root mean square), where 0.5 was allowed and predicting no change gives 1.28. The values were 1.0 eV off, and the worst, one each of TiO₂ and ZnO, 2.5 eV. Three changes of channel on silica were 0.95 eV off, against 0.57. Six conduction edges by internal photoemission were from 0.4 eV too low to 1.4 eV too high. These figures are from before hydrogen was tethered to the anions in the melt. The channel's gap, which the barrier for electrons subtracts, is unchecked, as are the density, the permittivity and the bonds.", "properties": {}}, "caveats": ["The barriers rest on the dipoles of the film's faces, which the potential and the assumed amount of hydrogen set, and the standard errors leave that out. The potential feels no long-range field, and nothing keeps a film unpolarised. So a stack's barriers are for the film's middle, between faces whose own can differ by 2 eV. An insulator that is grown on a sheet may meet it quite differently, and its screening of the sheet's gap isn't included.", "A stack has a gap if r²SCAN gives it over 0.3 eV at its one k-point. The others are averaged in, and the mean is unsound if they are the majority.", "By our own rule, a cell is partly crystallised if its cations' strongest Bragg peak is over half a perfect crystal's. Glassy ones have 0.15 to 0.4 of it, and some lie between.", "The hybrid's gaps of these glasses can miss those of real films by about 2 eV either way. Silica's is 9.9 eV against a measured 8.9 (Afanas'ev and Stesmans, 2000).", "The quick quench leaves defects in some films, such as molecules of water, or silicon with under four anions."], "against_photoemission": "In this design's estimate for four sheets, against channels of more than one layer, the insulator's conduction edge over the channel's valence edge is 0.44 eV below one group's measured value.", "percent_of_stacks_with_a_gap": 100.0, "channel_gap_ev": 1.373, "values": {"electron_barrier_ev": 2.482, "hole_barrier_ev": 5.974, "insulator_gap_ev": 9.83, "density_g_cm3": 2.308, "optical_permittivity": 2.179}, "standard_errors_of_sampling": {"electron_barrier_ev": 0.179, "hole_barrier_ev": 0.161, "insulator_gap_ev": 0.192, "density_g_cm3": 0.033, "optical_permittivity": 0.02}, "standard_deviation_between_stacks_ev": 0.468, "with_the_glass_edges_from": {"r2scan": {"electron_barrier_ev": 1.279, "hole_barrier_ev": 3.486}, "hse06": {"electron_barrier_ev": 1.51, "hole_barrier_ev": 4.377}, "dielectric_dependent_pbe0_at_rest": {"electron_barrier_ev": 2.601, "hole_barrier_ev": 6.232}}, "partly_crystallised_but_counted_with_the_rest": {"stacks": "0 of 16", "cells_of_the_glass": "0 of 6"}, "estimate_for_four_sheets": {"how": "No such stack was calculated. Four free sheets' edges are placed by the potentials at their outermost sheet's atoms, in the monolayer's line-up. They are from a 6×6 k-mesh, which can widen the gap by about 0.1 eV.", "electron_barrier_ev": 2.502, "hole_barrier_ev": 5.967, "channel_gap_ev": 1.36}, "definitions": "The barrier for holes is the channel's valence edge less the insulator's, and that for electrons is the insulator's conduction edge less the channel's. By our own rule, the glass's valence edge passes over one filled level for every 20 anions, which in oxides usually puts it 0.2 to 0.7 eV under the highest, and with nitrogen can put it further. Its conduction edge passes over up to as many empty levels that are spread over fewer than ten atoms.", "run_times": ["r²SCAN and HSE06 on the channel in our DFT code, 2 runs (3 to 12 atoms): 17 to 235 s each on 16 vCPUs (AMD EPYC, Intel Xeon).", "melt, quench and vibrations of the glass with PET-MAD, 6 runs (117 atoms): 2,438 to 2,602 s each on 4 vCPUs (AMD EPYC).", "r²SCAN relaxation of the glass in our DFT code, 6 runs (117 atoms): 114 to 294 s each on 16 vCPUs (AMD EPYC, Intel Xeon).", "levels of the glass in our DFT code, once with HSE06 and twice with dielectric-dependent PBE0, 6 runs (117 atoms): 205 to 374 s each on 16 vCPUs (AMD EPYC, Intel Xeon).", "melt and quench of the film with PET-MAD, 16 runs (171 atoms): 975 to 2,880 s each on 4 vCPUs (AMD EPYC, Intel Xeon).", "relaxation of the sheet on the film with PET-MAD and D3, 16 runs (207 atoms): 153 to 1,150 s each on 4 vCPUs (AMD EPYC, Intel Xeon).", "r²SCAN+rVV10 relaxation of the stack in our DFT code, 16 runs (207 atoms): 90 to 247 s each on 16 vCPUs (AMD EPYC, Intel Xeon)."]}